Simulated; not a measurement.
{"compound": "Al2(tBu)4(CH5N2)2", "formula": "C18H46Al2N4", "g_per_mol": 372.6, "ligands_with_charges_guessed_from_their_bond_lengths": {"tBu": "C[C-](C)C, bound by 1 C in the start", "CH5N2": "CN[NH-], bound by 1 N to 2 metal atoms in the start"}, "crystal": "This packing is hypothetical. The start is the measured structure of Ga2(tBu)4(CH5N2)2 (at 293 K, Werner Uhl et al., 2009, doi:10.1021/ic8016134; COD 4301210), with its Ga replaced by Al. A real crystal of the compound, if there is one, may pack or join in another way, which would probably make it less volatile. As it's used here, it's in P2_1/c and is made of molecules, with 4 C18H46Al2N4 in a primitive cell.", "method": "Plane-wave PAW DFT in VASP 6.6.1, at 520 eV, without spin–orbit coupling. rev-vdW-DF2 relaxed the crystal, with its cell and in its starting symmetry unless a mode at Γ proved clearly unstable, and the free molecule. r²SCAN-D4, r²SCAN+rVV10 and, in all but the dearest crystals, PBE0-D4 are single points on those structures. The compound is taken to stay this crystal and to evaporate whole: melting, other crystal forms, the loss of a ligand and decomposition weren't calculated, so a value doesn't show that it can be sublimed. Each molecule is in a cube that keeps it over 9 Å from its images, with a dipole correction. The crystal's k-mesh is 2×2×1 for its energies, in a primitive cell of 11.2×12.3×17.0 Å, and repeats over at least 10.5 Å for its relaxation. PBE0's exact exchange is cut off at 7 Å in both phases. No other size of molecule was tried in the vapour. Its vibrations weren't calculated, so it has no vapour pressure, and the crystal's stability is untested.", "known_errors": ["In a check against measurements, rev-vdW-DF2 met our marks for enthalpies and temperatures, but missed our mark for changes between like compounds. They're mostly halides, carbonyls, cyclopentadienyls and β-diketonates, with no amide or alkoxide. Some vibrations, single points and gases' shapes were redone after its first scores.", "On 69 measured crystals the enthalpy's mean error was 13% in rev-vdW-DF2, 13% in r²SCAN-D4, 19% in r²SCAN+rVV10 and 11% in PBE0-D4, with biases of +8%, +3%, +17% and +3%. Part of that is the measurements', as two of one compound differ by 13% on average, in the 39 that have several. In rev-vdW-DF2 the change between 92 like pairs was off by 14 kJ/mol (81% of its mean size), with the right sign in 40 of the 53 changes of 10 kJ/mol or more.", "On 29, the kelvins at which a measured pressure is reached were off by 8%, 12%, 8% and 12%, in that order of methods, and the pressures by a mean 1.0, 1.6, 1.0 and 1.7 powers of ten. For the 16 metal-organics, hypothetical packings included, log10 of the calculated pressure over the measured one averaged +1.2, +1.9, +0.1 and +2.4, and 9 M(acac)3's entropies of sublimation were 12 to 20% too high, which r²SCAN+rVV10's high enthalpies offset.", "Hypothetical packings were off by 24% in 25 enthalpies and 15% in 6 temperatures, in rev-vdW-DF2. The worst temperature, ZrBr4's, was off by -44%.", "A second DFT program, our DFT code, repeated 44 early crystals' static energies on the same structures. It differed by a mean 1.5% in r²SCAN+rVV10, but was always lower in rev-vdW-DF2: by 4 to 7% for compounds with carbon, and by up to 18% for halides.", "In small crystals, 680 eV (six tested) or finer grids (five) moved the static energies by 0.6% at most. Another 3 Å on the least vacuum and the mesh's least repeat (eleven) moved them by up to 0.3%, or 2% in SbI3. A larger cell for the vibrations moved six crystals' entropies by up to 1.6%, and their lowest optical modes by up to 7%, but in 39 whose first cell had forces of over 0.04 eV/Å it moved the entropy by up to 6%, and in 17 of those a low mode by 10 to 58%. ", "For a random 30 early molecules of over 35 atoms, a longer search of the gas's shapes, from another seed, gained at most 0.6 kJ/mol (0.3% of the static energy). "], "spin": {"net_unpaired_electrons": "0", "about": "No other spin of the crystal's own molecule was calculated. The monomer's spin was chosen separately."}, "sublimation": [{"change": "Al2(tBu)4(CH5N2)2, crystal → Al2(tBu)4(CH5N2)2, gas", "static_energy_kJ_per_mol": {"rev-vdW-DF2": 145.1, "r²SCAN-D4": 128.0, "r²SCAN+rVV10": 150.3, "PBE0-D4": 114.1, "range": "36.2 kJ/mol, 27% of their mean size"}, "enthalpy_at_298_K_kJ_per_mol_guessed_as_2RT_less": {"rev-vdW-DF2": 140.2, "r²SCAN-D4": 123.0, "r²SCAN+rVV10": 145.4, "PBE0-D4": 109.2, "range": "36.2 kJ/mol, 28% of their mean size"}}, {"change": "1/2 Al2(tBu)4(CH5N2)2, crystal → AlC9H23N2 (the monomer), gas", "static_energy_kJ_per_mol": {"rev-vdW-DF2": 168.2, "r²SCAN-D4": 162.0, "r²SCAN+rVV10": 174.9, "PBE0-D4": 158.9, "range": "16.0 kJ/mol, 10% of their mean size"}, "enthalpy_at_298_K_kJ_per_mol_guessed_as_2RT_less": {"rev-vdW-DF2": 163.3, "r²SCAN-D4": 157.1, "r²SCAN+rVV10": 169.9, "PBE0-D4": 154.0, "range": "15.9 kJ/mol, 10% of their mean size"}}], "parts_of_the_first_static_energy_kJ_per_mol": {"parting_the_rigid_molecules_in_rev-vdW-DF2": 149.0, "their_relaxing_in_the_gas_in_rev-vdW-DF2": -3.8, "the_D4_term_of_r²SCAN-D4": 83.8, "the_D4_term_of_PBE0-D4": 129.1}, "in_rev-vdW-DF2": {"mean_bonds_Å": {"relaxed_crystal": {"Al–C": 2.025, "Al–N": 1.997}, "gas": {"Al–C": 2.026, "Al–N": 1.999}}, "crystal": {"density_g_per_cm3": 1.081, "short_contacts_between_molecules_Å": {"H···H": 2.01, "C···H": 2.82, "N···H": 2.77}, "space_group": "P2_1/c", "hall_symbol": "-P 2ybc", "cell_Å_and_degrees": [11.224, 12.28, 17.044, 90.0, 102.942, 90.0], "fractional_sites": "Al 0.4311 0.5307 0.5595; Al 0.0501 0.4766 0.9289; N 0.4654 0.2975 0.5278; N 0.5270 0.4024 0.5378; N 0.1368 0.3502 0.0781; N 0.0273 0.3976 0.0273; C 0.4504 0.2564 0.6051; C 0.1966 0.6294 0.5037; C 0.2110 0.5139 0.6250; C 0.1812 0.4281 0.4900; C 0.6592 0.6099 0.6628; C 0.4749 0.7156 0.6727; C 0.5118 0.5302 0.7353; C 0.2468 0.5208 0.5429; C 0.5228 0.6004 0.6623; C 0.1055 0.2837 0.1415; C 0.3075 0.5516 0.0037; C 0.2201 0.6055 0.8625; C 0.2876 0.4142 0.8952; C 0.9763 0.4386 0.7515; C 0.9966 0.2755 0.8406; C 0.8152 0.3955 0.8249; C 0.2249 0.5130 0.9243; C 0.9536 0.3952 0.8316; H 0.5186 0.2438 0.5046; H 0.5372 0.2537 0.6517; H 0.4122 0.1735 0.5970; H 0.3858 0.3090 0.6280; H 0.2374 0.7005 0.5396; H 0.2120 0.6390 0.4422; H 0.0962 0.6341 0.4981; H 0.2449 0.5836 0.6644; H 0.2453 0.4391 0.6585; H 0.1099 0.5132 0.6161; H 0.0835 0.4255 0.4930; H 0.1834 0.4384 0.4262; H 0.2219 0.3477 0.5087; H 0.6752 0.6601 0.6127; H 0.7025 0.5295 0.6599; H 0.7091 0.6479 0.7198; H 0.3795 0.7158 0.6797; H 0.4797 0.7701 0.6219; H 0.5313 0.7551 0.7271; H 0.5708 0.5639 0.7912; H 0.5432 0.4457 0.7304; H 0.4180 0.5266 0.7448; H 0.6051 0.3958 0.5836; H 0.1759 0.3008 0.0421; H 0.0361 0.2201 0.1183; H 0.0699 0.3362 0.1834; H 0.1888 0.2435 0.1755; H 0.4022 0.5647 0.9955; H 0.3126 0.4930 0.0533; H 0.2763 0.6299 0.0237; H 0.3141 0.6257 0.8562; H 0.1804 0.6812 0.8809; H 0.1672 0.5839 0.8019; H 0.2394 0.3850 0.8353; H 0.2968 0.3442 0.9369; H 0.3817 0.4366 0.8901; H 0.9238 0.3890 0.7008; H 0.9459 0.5237 0.7394; H 0.0732 0.4342 0.7482; H 0.9798 0.2370 0.8957; H 0.9449 0.2265 0.7893; H 0.0946 0.2656 0.8415; H 0.7764 0.4782 0.8210; H 0.7901 0.3546 0.8764; H 0.7685 0.3500 0.7701; H 0.9631 0.3361 0.0100"}, "gas": {"Al2(tBu)4(CH5N2)2": {"search": "The learned potential OrbMol-v2 relaxed 40 shaken starts, with any groups turned, and no other isomer tried. DFT relaxed the shape that it has in the crystal's start, and the potential's lowest. They ended within 0.3 kJ/mol.", "ligand_atoms_at_bonding_distance": "Al has 2 C and 2 N (×2)", "dipole_D": 0.0, "structure_Å": "Al -1.110 0.960 0.016; Al 1.110 -0.960 -0.016; N -1.463 -1.681 -1.289; N 1.463 1.681 1.289; N -0.892 -1.014 -0.133; N 0.892 1.014 0.133; C -2.916 -1.748 -1.197; C 2.916 1.748 1.197; C -0.883 3.361 -1.531; C -3.197 2.455 -1.447; C -1.538 1.442 -2.973; C -1.385 0.593 2.949; C -1.972 2.855 2.115; C -3.496 0.915 1.701; C 0.883 -3.361 1.531; C 3.197 -2.455 1.447; C 1.538 -1.442 2.973; C 1.385 -0.593 -2.949; C 1.972 -2.855 -2.115; C 3.496 -0.915 -1.701; C -1.714 2.061 -1.580; C -2.020 1.354 1.777; C 1.714 -2.061 1.580; C 2.020 -1.354 -1.777; H -1.082 -2.633 -1.325; H 1.082 2.633 1.325; H -3.335 -0.732 -1.268; H -3.279 -2.206 -0.251; H -3.295 -2.338 -2.044; H 3.279 2.206 0.251; H 3.295 2.338 2.044; H 3.335 0.732 1.268; H -0.976 3.892 -0.567; H 0.191 3.180 -1.715; H -1.222 4.065 -2.318; H -3.418 2.993 -0.512; H -3.869 1.581 -1.497; H -3.482 3.127 -2.283; H -1.944 2.130 -3.743; H -0.483 1.266 -3.224; H -2.064 0.479 -3.078; H -1.914 0.835 3.895; H -0.322 0.843 3.081; H -1.467 -0.501 2.823; H -2.439 3.485 1.341; H -0.939 3.215 2.262; H -2.513 3.053 3.064; H -3.997 1.100 2.673; H -3.596 -0.166 1.496; H -4.070 1.454 0.932; H 1.222 -4.065 2.318; H 0.976 -3.892 0.567; H -0.191 -3.180 1.715; H 3.482 -3.127 2.283; H 3.418 -2.993 0.512; H 3.869 -1.581 1.497; H 0.483 -1.266 3.224; H 2.064 -0.479 3.078; H 1.944 -2.130 3.743; H 0.322 -0.843 -3.081; H 1.467 0.501 -2.823; H 1.914 -0.835 -3.895; H 2.439 -3.485 -1.341; H 0.939 -3.215 -2.262; H 2.513 -3.053 -3.064; H 3.997 -1.100 -2.673; H 3.596 0.166 -1.496; H 4.070 -1.454 -0.932; H -1.272 -1.452 0.728; H 1.272 1.452 -0.728"}, "AlC9H23N2 (the monomer)": {"search": "The learned potential OrbMol-v2 relaxed 40 shaken starts, with its groups turned and its ligands swung about the metal. DFT relaxed the shape that it has in the crystal's start, and the potential's lowest. They ended within 0.3 kJ/mol. The potential then pulled loose donor atoms onto the metal, and searched again if that helped. DFT relaxed the result, which lowered it by 7.2 kJ/mol. A longer search with the potential, from another seed, then proposed a form. DFT relaxed that, which gained under 0.3 kJ/mol, if anything.", "net_unpaired_electrons": 0, "ligand_atoms_at_bonding_distance": "Al has 2 C and 2 N", "dipole_D": 2.94, "structure_Å": "Al 0.171 -0.013 0.218; N 0.659 -0.572 1.914; N -0.153 -1.661 1.321; C -1.230 -2.146 2.195; C -1.824 1.632 -1.218; C -0.414 2.748 0.522; C -2.289 1.253 1.208; C 0.432 -1.100 -2.491; C 2.031 0.729 -1.893; C 2.352 -1.563 -0.965; C -1.181 1.458 0.166; C 1.300 -0.517 -1.363; H 1.506 -0.952 2.340; H 0.428 -2.449 1.010; H -0.822 -2.610 3.108; H -1.836 -2.882 1.644; H -1.860 -1.296 2.481; H -2.522 2.494 -1.213; H -1.077 1.825 -2.006; H -2.405 0.745 -1.520; H 0.380 2.980 -0.208; H 0.050 2.689 1.521; H -1.106 3.616 0.534; H -2.967 2.132 1.227; H -2.913 0.371 0.980; H -1.880 1.130 2.224; H -0.326 -0.384 -2.848; H -0.097 -2.016 -2.177; H 1.061 -1.372 -3.365; H 2.697 1.176 -1.134; H 1.331 1.513 -2.226; H 2.664 0.467 -2.766; H 1.895 -2.514 -0.635; H 3.012 -1.207 -0.157; H 2.999 -1.815 -1.831"}}}, "run_times": ["r²SCAN single point on a molecule, to choose its spin, in VASP (70 atoms): 61 s on 32 vCPUs (Intel Xeon).", "rev-vdW-DF2 relaxation of a crystal and its cell in VASP (280 atoms): 845 s on 32 vCPUs (AMD EPYC).", "single points on a crystal, up to r²SCAN+rVV10, in VASP (280 atoms): 636 s on 32 vCPUs (AMD EPYC).", "single points on a crystal, up to PBE0, in VASP (280 atoms): 5,566 s on 32 vCPUs (AMD EPYC).", "rev-vdW-DF2 single point on a molecule in its crystal's shape, in VASP, 2 runs (70 atoms): 61 to 108 s each on 32 vCPUs (AMD EPYC).", "a search of a molecule's shapes, with the learned potential OrbMol-v2, 4 runs (35 to 70 atoms): 90 to 239 s each on 8 vCPUs (AMD EPYC, Intel Xeon).", "rev-vdW-DF2 relaxation of a molecule in VASP, 2 runs (70 atoms): 250 to 293 s each on 32 vCPUs (AMD EPYC).", "single points on a molecule, up to r²SCAN+rVV10, in VASP (70 atoms): 284 s on 32 vCPUs (AMD EPYC).", "single points on a molecule, up to PBE0, in VASP (70 atoms): 250 s on 32 vCPUs (AMD EPYC).", "r²SCAN single point on a molecule, to choose its spin, in VASP (35 atoms): 51 s on 16 vCPUs (AMD EPYC).", "rev-vdW-DF2 relaxation of a molecule in VASP, 4 runs (35 atoms): 293 to 842 s each on 16 vCPUs (AMD EPYC, Intel Xeon).", "single points on a molecule, up to r²SCAN+rVV10, in VASP (35 atoms): 206 s on 16 vCPUs (AMD EPYC).", "single points on a molecule, up to PBE0, in VASP (35 atoms): 147 s on 16 vCPUs (AMD EPYC)."]}